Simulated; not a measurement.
{"title": "Zn(C₂H₅)₂(g) + H* → ZnC₂H₅* + C₂H₆(g), at a surface N atom on H-covered AlN(000-1)", "sort": "exchange with a surface group", "process": "epitaxy on AlN from the vapour, or its doping, pretreatment or contamination", "equation": "Zn(C₂H₅)₂(g) + H* → ZnC₂H₅* + C₂H₆(g)", "surface": "H-covered AlN(000-1): the face that ends in N. Three top atoms in four bear H. The site is a surface N atom. In the equation, * marks a group on the surface.", "molecules": ["diethylzinc"], "series": [{"series": "exchange with a surface group, as the reaction changes (crystal: AlN; face: (000-1); cover of the other sites: H; at a surface N atom, with one top atom in four uncovered)", "what_changes": "the reaction", "here": "Zn(C₂H₅)₂(g) + H* → ZnC₂H₅* + C₂H₆(g)"}, {"series": "exchange with a surface group, as the crystal changes (reaction: Zn(C₂H₅)₂(g) + H* → ZnC₂H₅* + C₂H₆(g); face: (000-1); cover of the other sites: H; at a surface N atom, with one top atom in four uncovered)", "what_changes": "the crystal", "here": "AlN"}, {"series": "exchange with a surface group, as the face changes (reaction: Zn(C₂H₅)₂(g) + H* → ZnC₂H₅* + C₂H₆(g); crystal: AlN; cover of the other sites: H)", "what_changes": "the face", "here": "(000-1), at a surface N atom, with one top atom in four uncovered"}], "method": {"slab": "The slab has 8 atomic layers, and was built at the bulk's r²SCAN+rVV10 lattice constants. Its lowest two layers are held, as is the underside's ending of H on three dangling bonds in four and NH₃ on the fourth. The top's reconstruction and cover were chosen, and weren't tested against others. For this record DFT relaxed all but the 45 held atoms of the slab's 126 (Al₄₈N₅₁H₂₇), in a periodic cell of 10.75 by 10.75 Å at 120° (1.00 nm²) that is 27.5 Å high. Any DFT that went into making the slab beforehand, as for its lattice constants, was done in our DFT code, another plane-wave PAW code.", "dft": "Plane-wave PAW DFT in VASP 6.6.1, with a cutoff of 500 eV, a 2×2 mesh of k-points shifted from Γ by 0.5 and 0.5 of a step, Gaussian smearing of 0.02 eV and a dipole correction. Each gas is one molecule in a box, at the same cutoff. The PAW datasets are VASP's Al, C_GW_new, H_GW, N_GW_new and Zn_GW, whose projectors are applied in real space on slabs. Structures were converged on r²SCAN+rVV10's own forces, to 0.03 eV/Å unless a doubt says otherwise, by our optimiser, in which a learned potential only chooses the next point. Each energy is then a single point from a fresh start, with its total moment held at a whole number. Where a closed shell on a slab had orbitals that polarise easily, or a narrow gap, a start with opposed moments was tried too, and a triplet if that won, if the gap was narrow or, in r²SCAN+rVV10, if one atom had filled and empty levels close together. A molecule with a small gap was tried at other total moments. Other methods began from r²SCAN+rVV10's moments, and on a slab kept an open shell's total. The lowest state is given, and that search can miss a lower one. The values in HSE06-D3(BJ), rev-vdW-DF2 and RPBE are such single points on r²SCAN+rVV10's structures, and not those methods' own minima or saddles. RPBE has no dispersion term, so can put a state that dispersion binds, as it does a large adsorbed molecule, far too high. Short launches in RPBE start each run, seed its spins, and print the charges of r²SCAN+rVV10's orbitals, which they then hold still. Their energies and forces, of which VASP can warn, aren't used.", "search": "Paths were searched with the potential PET-MAD (PET-MAD-S 1.6, learned from r²SCAN without spin), with D3(BJ) added. From 1 choice of reacting atoms it relaxed 112 poses with the bonds half made, tried to climb from 16 of them to saddles, and drove the bonds from 10 other starts, and found 26 paths, repeats included. 4 of the lowest paths were then tried in DFT. The record gives one that runs downhill from the gas if there is one, and otherwise the lowest, preferring those without side reactions. Each saddle has a negative curvature in DFT, and was followed down on both sides. A lower path, or another reaction altogether, may exist. Any barrier between the gas and the path's start wasn't searched for in DFT.", "zero_point_terms": "They are harmonic, from the vibrations of 20 atoms at and around the reacting bonds, with all the others held. Each is for r²SCAN+rVV10's own states, and needn't suit a method whose value is between others. DFT's are from central differences of 0.03 Å, which soften the turning of an X–H, so that a free H₂'s or HF's reads up to about 200i cm⁻¹. "}, "known_errors": ["This sort of step hasn't been checked against measurements. Where 17 of our saddles' energies from the gas were set against experiments, mostly for small molecules on silicon and metals, r²SCAN+rVV10 was off by 0.38 eV on average (70% of their mean size), and too low in 16. On the same structures the error was 0.30 eV (55%) in rev-vdW-DF2, 0.28 eV (51%) in RPBE. These checks, and any counts of repeated searches, are from calculations in our DFT code, another code. On our DFT code's structures for 81 cases, VASP's barriers and energies differed from that code's by a mean 0.016 eV in r²SCAN+rVV10 (1.4% of their mean size), by 0.009 eV or less in HSE06-D3(BJ) and RPBE (under 1%), and by 0.031 eV in rev-vdW-DF2 (3%). In the 38 quickest of 64 cases that were repeated whole, r²SCAN+rVV10's values differed by a median 0.013 eV (1%). But three of those searches ended with another path or site, and had values up to fourfold, or 1.5 eV, apart.", "In 94 random steps of this kind, a second search with two to four times the tries found a path more than 0.1 eV lower, or one with no barrier, in 6, where barriers averaged 1.0 eV. Six slower ones hadn't ended, and neither search can find a mechanism that wasn't among its routes.", "In our DFT code, a finer k-mesh moved barriers and reaction energies by under 0.01 eV on average (under 1%), and by 0.17 eV at most.", "Energies are electronic ones, extrapolated to no smearing, with no zero-point, thermal or entropy terms and no spin–orbit coupling. They hold for this slab and coverage, and the slab's size wasn't varied for this case."], "reacting_bonds": {"site_and_mechanism": "the molecule's C atom bonds to the surface group's H atom, and the rest of the molecule stays on the surface", "bonds_to_form": ["C128–H125"], "bonds_to_break": ["Zn127–C128", "N5–H125"], "pairs_that_the_search_drew_together": ["Zn127–N5"]}, "outcome": "One saddle was found on the path.", "values": [{"quantity": "barrier", "definition": "The energy of the saddle less that of the path's start.", "eV": {"r²SCAN+rVV10": 1.06, "HSE06-D3(BJ)": 1.12, "rev-vdW-DF2": 0.99, "RPBE": 1.1}, "agreement": "The slab's 3 methods with dispersion span 0.13 eV, or 12% of r²SCAN+rVV10's value.", "zero_point_term_to_add_eV": {"r²SCAN+rVV10": -0.11}}, {"quantity": "saddle's energy from the gas", "definition": "The energy of the saddle less that of the reactants apart. It's negative where the saddle lies below the gas's level.", "eV": {"r²SCAN+rVV10": -0.17, "HSE06-D3(BJ)": -0.28, "rev-vdW-DF2": -0.01, "RPBE": 1.16}, "agreement": "The slab's 3 methods with dispersion agree on the sign, and span 0.27 eV, or 159% of r²SCAN+rVV10's value. RPBE, without dispersion, has the opposite sign to r²SCAN+rVV10.", "zero_point_term_to_add_eV": {"r²SCAN+rVV10": -0.11}}, {"quantity": "reverse barrier", "definition": "The energy of the saddle less that of the path's end.", "eV": {"r²SCAN+rVV10": 1.11, "HSE06-D3(BJ)": 1.16, "rev-vdW-DF2": 1.1, "RPBE": 1.36}, "agreement": "The slab's 3 methods with dispersion span 0.06 eV, or 5% of r²SCAN+rVV10's value.", "zero_point_term_to_add_eV": {"r²SCAN+rVV10": -0.13}}, {"quantity": "largest rise", "definition": "Each method's own largest rise from one state to a later one, between the reactants and the products, among the states that it calculated. In r²SCAN+rVV10 it's from the path's start to the saddle.", "eV": {"r²SCAN+rVV10": 1.06, "HSE06-D3(BJ)": 1.12, "rev-vdW-DF2": 0.99, "RPBE": 1.16}, "agreement": "The slab's 3 methods with dispersion span 0.13 eV, or 12% of r²SCAN+rVV10's value.", "zero_point_term_to_add_eV": {"r²SCAN+rVV10": -0.11}}, {"quantity": "adsorption energy", "definition": "The energy of the path's start less that of the reactants apart. It's negative where the gas binds, before it reacts. Only places near the reacting sites were searched.", "eV": {"r²SCAN+rVV10": -1.23, "HSE06-D3(BJ)": -1.4, "rev-vdW-DF2": -1.0, "RPBE": 0.06}, "agreement": "The slab's 3 methods with dispersion agree on the sign, and span 0.40 eV, or 33% of r²SCAN+rVV10's value. RPBE, without dispersion, has the opposite sign to r²SCAN+rVV10.", "zero_point_term_to_add_eV": {"r²SCAN+rVV10": 0.0}}, {"quantity": "reaction energy", "definition": "The energy of the products apart less that of the reactants apart. It's negative where the step releases energy. The surface after was relaxed from this path's end, and may not be in its lowest form.", "eV": {"r²SCAN+rVV10": -1.02, "HSE06-D3(BJ)": -1.11, "rev-vdW-DF2": -0.86, "RPBE": -0.39}, "agreement": "The slab's 3 methods with dispersion agree on the sign, and span 0.25 eV, or 25% of r²SCAN+rVV10's value. RPBE, without dispersion, has the same sign as r²SCAN+rVV10.", "zero_point_term_to_add_eV": {"r²SCAN+rVV10": 0.0}}, {"quantity": "reaction energy before anything leaves", "definition": "The energy of the path's end less that of the reactants apart.", "eV": {"r²SCAN+rVV10": -1.29, "HSE06-D3(BJ)": -1.43, "rev-vdW-DF2": -1.11, "RPBE": -0.2}, "agreement": "The slab's 3 methods with dispersion agree on the sign, and span 0.32 eV, or 25% of r²SCAN+rVV10's value. RPBE, without dispersion, has the same sign as r²SCAN+rVV10.", "zero_point_term_to_add_eV": {"r²SCAN+rVV10": 0.02}}, {"quantity": "desorption energy of what leaves", "definition": "The energy of the products apart less that of the path's end. It includes the surface's relaxation afterwards, and no barrier to it was searched for.", "eV": {"r²SCAN+rVV10": 0.27, "HSE06-D3(BJ)": 0.32, "rev-vdW-DF2": 0.24, "RPBE": -0.19}, "agreement": "The slab's 3 methods with dispersion agree on the sign, and span 0.08 eV, or 30% of r²SCAN+rVV10's value. RPBE, without dispersion, has the opposite sign to r²SCAN+rVV10.", "zero_point_term_to_add_eV": {"r²SCAN+rVV10": -0.02}}], "rate_constants": {"about": "log₁₀ of rates in s⁻¹ over one saddle at one site, by harmonic transition-state theory. Each takes its method's energies, and r²SCAN+rVV10's quantum vibrations of the atoms that the zero-point terms cover, with those under 50 cm⁻¹ raised to that. The spread is that of the methods with dispersion. It isn't the whole error, since tunnelling, other paths, anharmonic motion and the other atoms' entropy are left out. None is given where a barrier is too low for the theory, or from a molecule that the method binds by under 3kT. They haven't been checked against measurements, and aren't rates of growth or etching.", "tables": [{"of": "From the gas over the saddle. It's for a free site and an ideal gas at 1 Torr, and holds while adsorbed molecules mostly desorb again. None is given where they would mostly fill the site.", "rates": [{"celsius": 1100, "log10_per_second": {"r²SCAN+rVV10": 1.8, "HSE06-D3(BJ)": 2.2, "rev-vdW-DF2": 1.2, "RPBE": -3.1}, "spread_in_decades": 1.0}, {"celsius": 1350, "log10_per_second": {"r²SCAN+rVV10": 1.8, "HSE06-D3(BJ)": 2.1, "rev-vdW-DF2": 1.3, "RPBE": -2.3}, "spread_in_decades": 0.8}, {"celsius": 1600, "log10_per_second": {"r²SCAN+rVV10": 1.8, "HSE06-D3(BJ)": 2.1, "rev-vdW-DF2": 1.4, "RPBE": -1.8}, "spread_in_decades": 0.7}]}, {"of": "From the path's start over the saddle. The molecule can desorb instead, so this doesn't rank gases by how readily they react.", "rates": [{"celsius": 1100, "log10_per_second": {"r²SCAN+rVV10": 9.3, "HSE06-D3(BJ)": 9.1, "rev-vdW-DF2": 9.6, "RPBE": null}, "spread_in_decades": 0.5}, {"celsius": 1350, "log10_per_second": {"r²SCAN+rVV10": 9.9, "HSE06-D3(BJ)": 9.7, "rev-vdW-DF2": 10.1, "RPBE": null}, "spread_in_decades": 0.4}, {"celsius": 1600, "log10_per_second": {"r²SCAN+rVV10": 10.3, "HSE06-D3(BJ)": 10.1, "rev-vdW-DF2": 10.5, "RPBE": null}, "spread_in_decades": 0.4}]}]}, "notes": ["HSE06-D3(BJ)'s exact exchange is on VASP's coarser grid (PRECFOCK = Fast). "], "states": {"about": "All of these are r²SCAN+rVV10's, unless a key names another method. An atom's number is its place in the cell, and a bonded neighbour is any atom within about 1.3 times the sum of the covalent radii, which at a saddle can be a mere contact. Energies count from the surface before the step, with any arriving gas far away. An imaginary wavenumber is from DFT's curvature along a direction that the optimiser's model gave, so its size is roughly a lower limit. Stiff vibrations are the harmonic ones above 1300 cm⁻¹, of the atoms around the reacting bonds alone. A slab's gap and edges are those of the whole thin slab at its k-points, surface states and underside included, so they aren't the material's own. Those points omit Γ, so they can overstate even the slab's gap, and serve only to compare states. Where a molecule has no bound empty level, its LUMO is a state of its box. The dipole is the whole cell's, and is positive where its positive end is on top. Bader's charges are from VASP's smooth valence density, in basins that critic2 found, and in tests lay up to 0.23 e from those of our DFT code (about 6% of Si's, and 10% of H's). ", "in_order": [{"state": "the surface before the step", "is": "a minimum", "lengths_Å": {"N5–H125": 1.02}, "stiff_vibrations_per_cm": [3412], "bonded_neighbours_Å": {"N5": "H125 1.02, Al18 1.89, Al19 1.91, Al15 1.91", "H125": "N5 1.02"}, "bader_charges_e": {"N5": -2.04, "H125": 0.41}, "gap_eV": {"r²SCAN+rVV10": 3.57, "HSE06-D3(BJ)": 4.03}, "band_edges_from_the_vacuum_eV": {"r²SCAN+rVV10": {"highest_filled": -4.26, "lowest_empty": -0.69}, "HSE06-D3(BJ)": {"highest_filled": -4.77, "lowest_empty": -0.75}}, "dipole_e_Å": 1.02}, {"state": "the arriving gas", "is": "a molecule of ZnC₄H₁₀", "lengths_Å": {"Zn127–C128": 1.93}, "bonded_neighbours_Å": {"Zn127": "C128 1.93, C135 1.93", "C128": "H133 1.10, H134 1.10, C129 1.53, Zn127 1.93"}, "bader_charges_e": {"Zn127": 0.75, "C128": -0.28}, "homo_lumo_gap_eV": {"r²SCAN+rVV10": 5.1, "HSE06-D3(BJ)": 5.47}}, {"state": "the path's start", "is": "a minimum", "energy_eV": -1.23, "lengths_Å": {"C128–H125": 2.58, "Zn127–C128": 2.01, "N5–H125": 1.02, "Zn127–N5": 3.57}, "bonded_neighbours_Å": {"N5": "H125 1.02, Al18 1.88, Al15 1.90, Al19 1.91", "H125": "N5 1.02", "Zn127": "C135 2.01, C128 2.01, N1 2.06", "C128": "H133 1.10, H134 1.10, C129 1.54, Zn127 2.01"}, "bader_charges_e": {"N5": -2.06, "H125": 0.44, "Zn127": 0.82, "C128": -0.27, "sum over the atoms from the gas": -0.16}, "gap_eV": {"r²SCAN+rVV10": 3.61, "HSE06-D3(BJ)": 4.25}, "dipole_e_Å": 0.4, "other_bonds_since_the_reactants": "N1–Zn127 formed"}, {"state": "the saddle", "is": "a saddle", "energy_eV": -0.17, "lengths_Å": {"C128–H125": 1.38, "Zn127–C128": 2.29, "N5–H125": 1.4, "Zn127–N5": 3.19}, "angles_deg": {"Zn127–C128–H125": 70, "N5–H125–C128": 164}, "imaginary_wavenumber_per_cm": 1285, "bonded_neighbours_Å": {"N5": "Al18 1.84, Al15 1.84, Al19 1.87", "H125": "C128 1.38", "Zn127": "N1 1.95, C135 1.97, C128 2.29", "C128": "H133 1.10, H134 1.11, H125 1.38, C129 1.53, Zn127 2.29"}, "bader_charges_e": {"N5": -2.21, "H125": 0.33, "Zn127": 0.9, "C128": -0.29}, "gap_eV": {"r²SCAN+rVV10": 3.58, "HSE06-D3(BJ)": 4.2}, "dipole_e_Å": 0.74, "other_bonds_since_the_reactants": "N1–Zn127 formed"}, {"state": "the path's end", "is": "a minimum", "energy_eV": -1.29, "lengths_Å": {"C128–H125": 1.1, "Zn127–C128": 3.73, "N5–H125": 3.17, "Zn127–N5": 2.07}, "bonded_neighbours_Å": {"N5": "Al18 1.86, Al15 1.86, Al19 1.89, Zn127 2.07", "H125": "C128 1.10", "Zn127": "C135 1.96, N5 2.07, N1 2.16", "C128": "H134 1.09, H133 1.10, H125 1.10, C129 1.52"}, "bader_charges_e": {"N5": -2.23, "H125": -0.09, "Zn127": 0.89, "C128": 0.13}, "gap_eV": {"r²SCAN+rVV10": 3.7, "HSE06-D3(BJ)": 4.28}, "dipole_e_Å": 0.75, "other_bonds_since_the_reactants": "N1–Zn127 formed"}, {"state": "the surface after the step", "is": "a minimum", "lengths_Å": {"Zn127–N5": 2.12}, "bonded_neighbours_Å": {"N5": "Al15 1.85, Al18 1.85, Al19 1.89, Zn127 2.12", "Zn127": "C135 1.95, N1 2.09, N5 2.12"}, "bader_charges_e": {"N5": -2.25, "Zn127": 0.88}, "gap_eV": {"r²SCAN+rVV10": 3.65, "HSE06-D3(BJ)": 4.22}, "band_edges_from_the_vacuum_eV": {"r²SCAN+rVV10": {"highest_filled": -4.72, "lowest_empty": -1.07}, "HSE06-D3(BJ)": {"highest_filled": -5.23, "lowest_empty": -1.01}}, "dipole_e_Å": 0.73, "other_bonds_since_the_reactants": "N1–Zn127 formed"}, {"state": "the leaving gas", "is": "a molecule of C₂H₆", "lengths_Å": {"C128–H125": 1.09}, "bonded_neighbours_Å": {"H125": "C128 1.09", "C128": "H133 1.09, H125 1.09, H134 1.09, C129 1.52"}, "bader_charges_e": {"H125": 0.0, "C128": 0.07}, "homo_lumo_gap_eV": {"r²SCAN+rVV10": 8.32, "HSE06-D3(BJ)": 8.74}}]}, "structures": {"about": "Positions in Å of the reacting groups and the atoms that hold them, with the vacuum along +z. The slab is periodic in its plane, so two bonded atoms may be printed a cell apart. The minima and saddles are r²SCAN+rVV10's.", "the path's start": "N1 1.79 0.00 16.33; N5 1.80 3.11 16.32; Al15 0.91 1.52 15.75; Al18 3.59 3.11 15.73; Al19 0.93 4.71 15.76; H125 1.79 3.09 17.34; Zn127 1.91 0.20 18.38; C128 0.87 1.66 19.29; C129 1.79 2.41 20.27; H130 1.26 3.16 20.87; H131 2.26 1.71 20.97; H132 2.61 2.93 19.76; H133 0.36 2.41 18.66; H134 0.07 1.18 19.86; C135 3.18 -1.01 19.37; C136 4.56 -0.38 19.65; H137 5.19 -0.99 20.31; H138 5.14 -0.21 18.74; H139 4.46 0.60 20.13; H140 2.70 -1.21 20.33; H141 3.32 -2.01 18.92", "the saddle": "N1 1.79 0.04 16.35; N5 1.79 3.07 16.33; Al15 0.91 1.57 15.70; Al18 3.53 3.11 15.75; Al19 0.96 4.66 15.81; H125 1.60 2.59 17.63; Zn127 2.18 0.51 18.20; C128 1.21 2.45 18.95; C129 2.18 3.39 19.66; H130 1.78 3.82 20.58; H131 3.11 2.87 19.93; H132 2.45 4.22 19.00; H133 0.26 2.97 18.74; H134 0.91 1.64 19.64; C135 3.32 -0.13 19.68; C136 4.81 0.25 19.63; H137 5.36 -0.12 20.50; H138 5.31 -0.15 18.75; H139 4.95 1.34 19.61; H140 2.89 0.25 20.61; H141 3.24 -1.22 19.75", "the path's end": "N1 1.79 0.09 16.37; N5 1.80 3.01 16.36; Al15 0.89 1.56 15.64; Al18 3.54 3.11 15.74; Al19 0.97 4.63 15.84; H125 -0.09 2.94 18.90; Zn127 2.16 1.62 17.84; C128 -0.37 3.65 19.69; C129 0.68 4.74 19.81; H130 0.40 5.48 20.57; H131 1.65 4.32 20.10; H132 0.84 5.28 18.87; H133 -1.36 4.05 19.43; H134 -0.48 3.09 20.62; C135 2.87 1.59 19.67; C136 4.04 2.55 19.88; H137 4.36 2.60 20.93; H138 4.93 2.27 19.30; H139 3.79 3.58 19.59; H140 2.05 1.85 20.35; H141 3.17 0.57 19.94"}, "run_times": ["relaxations with the learned potential PET-MAD and D3(BJ) (126 atoms): 33 s on 8 vCPUs (AMD EPYC).", "search for the step's paths with the learned potential PET-MAD and D3(BJ), 2 runs (141 atoms): 1,249 to 1,310 s each on 16 vCPUs (AMD EPYC, Intel Xeon).", "r²SCAN+rVV10 relaxation in VASP, with the learned potential PET-MAD choosing the steps, 5 runs (126 to 141 atoms): 601 to 1,353 s each on 32 vCPUs (AMD EPYC).", "r²SCAN+rVV10 single point in VASP, after a rough start in RPBE, 8 runs (126 to 141 atoms): 410 to 1,013 s each on 32 vCPUs (AMD EPYC, Intel Xeon).", "r²SCAN+rVV10 relaxation of a molecule in VASP, with the learned potential PET-MAD choosing the steps, 3 runs (8 to 15 atoms): 146 to 4,083 s each on 8 vCPUs (AMD EPYC, Intel Xeon).", "r²SCAN+rVV10 single point of a molecule in VASP, after a rough start in RPBE, 2 runs (8 to 15 atoms): 102 to 162 s each on 8 vCPUs (AMD EPYC, Intel Xeon).", "r²SCAN+rVV10 search for saddles and their ends in VASP, with the learned potential PET-MAD choosing the steps (141 atoms): 10,021 s on 32 vCPUs (AMD EPYC).", "rev-vdW-DF2 single point of a molecule in VASP, after a rough start in RPBE, 2 runs (8 to 15 atoms): 54 to 94 s each on 8 vCPUs (AMD EPYC, Intel Xeon).", "RPBE single point of a molecule in VASP, after a rough start in RPBE, 2 runs (8 to 15 atoms): 21 to 50 s each on 8 vCPUs (Intel Xeon).", "HSE06-D3(BJ) single point of a molecule in VASP, after a rough start in RPBE, 2 runs (8 to 15 atoms): 31 to 84 s each on 8 vCPUs (AMD EPYC, Intel Xeon).", "rev-vdW-DF2 single point in VASP, after a rough start in RPBE, 5 runs (126 to 141 atoms): 408 to 801 s each on 16 vCPUs (AMD EPYC, Intel Xeon).", "RPBE single point in VASP, after a rough start in RPBE, 5 runs (126 to 141 atoms): 308 to 402 s each on 16 vCPUs (AMD EPYC, Intel Xeon).", "HSE06-D3(BJ) single point in VASP, after a rough start in RPBE, 5 runs (126 to 141 atoms): 1,482 to 3,538 s each on 32 vCPUs (AMD EPYC).", "r²SCAN+rVV10 force constants by finite differences in VASP, 5 runs (126 to 141 atoms): 4,309 to 23,908 s each on 32 vCPUs (AMD EPYC, Intel Xeon).", "r²SCAN+rVV10 force constants by finite differences in VASP, 2 runs (8 to 15 atoms): 1,274 to 7,925 s each on 8 vCPUs (AMD EPYC, Intel Xeon)."]}